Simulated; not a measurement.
{"formula": "C13H11Cl2N2Sb", "space_group": "P2_1/m", "property": "refractive index and optical absorption", "method": {"name": "r²SCAN+rVV10 by independent particles, moved to HSE06's gap, without excitons, local fields, phonons or spin–orbit coupling", "program": "dft", "known_error": "In our tests on three crystals of molecules or rare-gas atoms the refractive index was 6 to 9% too high, partly because their relaxed cells are denser than the measured ones."}, "notes": ["If p, d or f levels of Sb form a band edge, spin–orbit coupling mixes them, which can brighten a weak or forbidden transition, though not one that parity forbids.", "The onsets rest on HSE06's gap, which is too narrow in such crystals, and leave out excitons, which lower a real edge and so take back much of that error, or reverse it. In our two tests, that gap lay 0.3 and 0.4 eV above the measured edge of absorption.", "Coordinates of k are in the reciprocal axes of the conventional cell.", "The remaining notes are on the crystal's structure and ground state.", "In a crystal of molecules, the gap in r²SCAN+rVV10 was typically 35 to 45% narrower than by G₀W₀ in our tests."], "structure": {"cell": {"a": 5.364, "b": 15.98, "c": 7.607, "beta": 96.16}, "sites": [["N", "4f", 0.1335, 0.1648, 0.1403], ["H", "2e", 0.1674, 0.25, 0.6466], ["H", "4f", 0.0087, 0.5333, 0.2436], ["H", "4f", 0.0302, 0.6941, 0.2196], ["H", "4f", 0.2815, 0.0525, 0.0701], ["H", "4f", 0.3066, 0.5383, 0.5891], ["H", "4f", 0.4905, 0.6726, 0.4951], ["C", "2e", 0.084, 0.25, 0.7711], ["C", "4f", 0.0082, 0.5342, 0.7554], ["C", "4f", 0.0287, 0.7053, 0.765], ["C", "4f", 0.146, 0.0818, 0.1465], ["C", "4f", 0.1807, 0.5739, 0.663], ["C", "4f", 0.194, 0.6617, 0.6646], ["C", "4f", 0.366, 0.7075, 0.5713], ["Sb", "2e", 0.3882, 0.25, 0.9771], ["Cl", "4f", 0.4736, 0.6088, 0.1736]], "relaxed_in": "r²SCAN+rVV10", "starting_structure": "a measured one from the Crystallography Open Database"}, "values": {"refractive_index_at_long_wavelengths": 1.97, "electronic_permittivity": 3.87, "refractive_index_at_589_nm": 2.07, "refractive_index_at_589_nm_by_polarisation": {"at 45° from c": 1.68, "at 39° from a": 2.13, "along b": 2.34}, "birefringence_at_long_wavelengths": 0.551, "birefringence_at_589_nm": 0.663, "abbe_number": 11, "onset_of_direct_absorption_at_1_per_μm_eV": 2.99, "onset_above_band_gap_eV": 0.09, "onset_of_direct_absorption_at_10_per_μm_eV": 3.12, "direct_absorption_at_589_nm_per_μm": 0, "efficiency_of_an_ideal_solar_cell_0.5_μm_thick_by_direct_absorption_percent": 4.4}, "ground_state": {"method": "r²SCAN+rVV10", "program": "dft", "energy_above_hull_meV_per_atom": 206, "magnetic_order": "none"}, "notes_on_the_results": {"notes": ["Every transition is moved up by 0.72 eV, which makes the least direct gap 2.95 eV, as in HSE06. The band gap in HSE06 is 2.90 eV, and without phonons nothing is absorbed between the two.", "The transition across r²SCAN+rVV10's least direct gap, at the zone-boundary point k = (0, 0, 0.5), is forbidden or nearly so: its Kane energy 2|p|²/m is under 0.01 eV. The first transition at that point whose mean Kane energy is 1 eV or more lies 1.19 eV higher.", "The polarisations' onsets lie close together: their spread, from where one reaches 1 per μm to where all do, is 0.04 eV.", "Up to 10 eV, the mean ε₂, smoothed by 0.1 eV, has 7 peaks, of which the lowest in energy and the most prominent are 1.0 at 3.2 eV, 6.3 at 4.4 eV, 5.7 at 5.6 eV and 4.6 at 7.6 eV.", "Sunlight (AM1.5G) offers 2.5 mA/cm² above the band gap of 2.90 eV, of which a film 500 nm thick on a mirror, with no reflection at its front, absorbs 1.8 by direct transitions. With only the radiative loss of a perfect absorber with that gap, a film's efficiency would be 4.4%."]}, "run_times": {"this_property": ["HSE06 single point with band energies (58 atoms, 18 k-points, bands at 7 k-points): 82 s on 32 vCPUs (Intel Xeon).", "r²SCAN+rVV10 single point with independent-particle optics (58 atoms, 24 k-points, 252 bands, k·p interpolation between the k-points): 70 s on 16 vCPUs (Intel Xeon).", "r²SCAN+rVV10 single point with independent-particle optics (58 atoms, 24 k-points, 1 k-point for the optics, 77 empty bands): 47 s on 16 vCPUs (Intel Xeon).", "Together these used 75 vCPU-minutes."]}}